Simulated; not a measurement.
{"formula": "CsLiNpBr5", "space_group": "P-1", "property": "relaxed structure and formation energy", "method": {"name": "r²SCAN+rVV10", "program": "dft", "known_error": "On compounds of Pa to Cm in our tests, with or without rVV10, it missed over 50 measured formation enthalpies by 0.07 to 0.08 eV per atom and 147 volumes by 2.2% on average."}, "notes": ["A learned potential took the relaxation's first steps, and DFT finished it. No distortion of lower symmetry was looked for, except any that an order of spins or orbitals brings, so the crystal may be unstable against one.", "The values with spin–orbit coupling rest on a further run, with no atom moved and the spins started along c. All the others leave it out. With Pa to Cm we haven't tested the coupling's effect on the formation energy against measurement, and it can differ much between functionals and between programs.", "The hull is built from a list of measured and predicted phases of these elements, in the same method. Most of those were relaxed by a learned potential and then loosely by DFT, which in a few left the potential's cell as it was.", "In our tests the cohesive energies of Th to Cm missed by up to 1 eV per atom.", "A label such as Np1 counts that element's sites, in the structure's order.", "The formation energy is relative to bcc Cs, bcc Li, α-Np and solid Br₂.", "Our list of phases has no other structure of this formula, so none was compared.", "A partly filled 5f shell has several states in r²SCAN, and a calculation can end in one that is up to 0.1 eV per atom above the lowest, with another gap and another ranking of the magnetic orders. An order of the 5f electrons can distort a crystal far more here than it really does: in our tests it strained a cubic one by 3.5%.", "The moments on neptunium are the spins alone, without the orbital moment, which opposes the spin and is usually as large or larger. The real moments on neptunium, and their order, may be quite different, or they may vanish.", "Neptunium has no stable isotope, so this crystal is radioactive.", "With spin–orbit coupling a gap in r²SCAN+rVV10 is usually too narrow, so it needn't be nearer the real one than the gap without.", "r²SCAN+rVV10 can choose the wrong magnetic order, or give one to a crystal that really has none."], "caution": "Some of these results are doubtful; see the notes after them.", "structure": {"cell": {"a": 7.732, "b": 8.097, "c": 10.234, "alpha": 111.22, "beta": 97.64, "gamma": 107.69}, "sites": [["Cs", "2i", 0.3774, 0.6962, 0.1732], ["Li", "2i", 0.2899, 0.6461, 0.6748], ["Np", "1a", 0, 0, 0], ["Np", "1b", 0, 0, 0.5], ["Br", "2i", 0.0485, 0.6599, 0.8208], ["Br", "2i", 0.0762, 0.2051, 0.8167], ["Br", "2i", 0.2834, 0.8469, 0.5397], ["Br", "2i", 0.299, 0.3289, 0.526], ["Br", "2i", 0.4027, 0.191, 0.1201]], "relaxed_in": "r²SCAN+rVV10", "before_relaxation": {"source": "a calculated one from the Alexandria database", "space_group": "C2/c", "cell": {"a": 9.77, "b": 13.168, "c": 10.959, "beta": 113.31}, "sites": [["Cs", "4e", 0, 0.3444, 0.25], ["Li", "4e", 0, 0.6939, 0.25], ["Np", "4a", 0, 0, 0], ["Br", "4e", 0, 0.0713, 0.25], ["Br", "8f", 0.0973, 0.2027, 0.601], ["Br", "8f", 0.1974, 0.4283, 0.9172]]}}, "values": {"formation_energy_eV_per_atom": -1.903, "energy_above_hull_meV_per_atom": 43, "cohesive_energy_eV_per_atom": 3.74, "band_gap_eV": 1.7, "gap_is_direct": true, "least_direct_gap_eV": 1.7, "density_g_per_cm3": 4.71, "volume_Å3_per_atom": 34.21, "magnetic_order": "ferromagnetic", "kind_of_order_is_decided_in_this_method": false, "net_moment_μB_per_formula_unit": 4.0, "formation_energy_with_spin_orbit_eV_per_atom": -1.87, "band_gap_with_spin_orbit_eV": 1.56, "dimensions_of_bonding": 3, "is_polar": false, "nearest_neighbours_Å": {"Li–Br": 2.49, "Np–Br": 2.84, "Cs–Br": 3.66}, "neighbours": {"Cs": "11 Br at 3.66 to 4.18 Å", "Li": "4 Br at 2.49 to 2.56 Å [LiBr₄ tetrahedron, angles 101 to 119°]", "Np1 and Np2": "6 Br at 2.84 to 2.93 Å [NpBr₆ octahedron, angles 82 to 98°]", "Br1 and Br3": "1 Li at 2.49 to 2.54 Å, 1 Np at 2.87 to 2.88 Å and 2 Cs at 3.66 to 3.99 Å", "Br2": "2 Np at 2.93 Å (122° apart) and 3 Cs (1 at 3.83, 1 at 4.02 and 1 at 4.03 Å)", "Br4": "1 Li at 2.50 Å, 1 Np at 2.84 Å and 1 Cs at 3.81 Å", "Br5": "1 Li at 2.56 Å, 1 Np at 2.88 Å and 3 Cs (1 at 3.89, 1 at 4.00 and 1 at 4.18 Å)"}, "lowest_mixture_of_other_formulas": [{"formula": "CsNp2Br7", "space_group": "Pnma", "share_of_atoms": 0.417, "formation_energy_eV_per_atom": -1.99, "structure_is_by_analogy": true}, {"formula": "Cs2NpBr5", "space_group": "Pnma", "share_of_atoms": 0.333, "formation_energy_eV_per_atom": -2.046, "structure_is_by_analogy": true}, {"formula": "LiBr", "space_group": "Fm-3m", "share_of_atoms": 0.25, "formation_energy_eV_per_atom": -1.736, "structure_is_from": "the Materials Project"}], "energy_above_that_mixture_meV_per_atom": 43}, "notes_on_the_results": {"notes": ["The crystal's relaxation moved far from the starting structure.", "The crystal's relaxation began in space group C2/c with 16 atoms in the primitive cell, and didn't keep that symmetry.", "Through its 4 Br, Li shares corners with 4 Np. Through its 6 Br, each Np shares corners with 4 Li and 2 Np (Np–Br–Np 122°). That count leaves out Cs.", "The magnetic order is undecided, since an order that lay near or below parallel spins in rougher runs has no final run on this structure.", "The band gap is direct, at Γ. Both edges of the gap belong to the majority spin. The conduction bands are as low at the zone-boundary point k = (0.5, 0, −0.5), to within 0.01 eV. r²SCAN puts the filled 5f levels of neptunium too high and the empty ones too low, so the real gap may be much wider than r²SCAN's, as it was by 1.5 to 2 eV in our tests of three dioxides. Here k is in the reciprocal axes of the conventional cell."]}, "run_times": {"relaxation_and_ground_state": ["The learned potential PET-OMat, first guess at the structure, which DFT may not use (16 atoms): 14 s on 4 vCPUs (AMD EPYC).", "r²SCAN+rVV10 single point, 23 runs (spin-polarised): from 35 s (16 atoms, 63 k-points, light settings) to 16 min (32 atoms, 32 k-points, light settings) on 16 vCPUs (Intel Xeon), summing to 98 min.", "r²SCAN+rVV10 single point (16 atoms, 16 k-points, spin-polarised, light settings): 6.0 min on 4 vCPUs (Intel Xeon).", "r²SCAN+rVV10 relaxation, 5 runs (spin-polarised): from 3.7 min (16 atoms, 18 k-points, 2 steps) to 32 min (16 atoms, 18 k-points, 29 steps) on 16 vCPUs (Intel Xeon), summing to 87 min.", "r²SCAN+rVV10 relaxation, 5 runs (spin-polarised): from 6.8 min (32 atoms, 40 k-points, 2 steps) to 41 min (32 atoms, 12 k-points, 11 steps) on 32 vCPUs (Intel Xeon), summing to 73 min.", "r²SCAN+rVV10 relaxation, with its SCF unconverged, 8 runs (spin-polarised): from 2.8 min (16 atoms, 18 k-points) to 9.4 min (32 atoms, 40 k-points) on 16 vCPUs (Intel Xeon), summing to 44 min.", "r²SCAN+rVV10 single point with band energies, 3 runs (16 atoms, spin-polarised): from 4.7 min (12 k-points, bands at 19 k-points) to 7.3 min (80 k-points, bands at 94 k-points) on 16 vCPUs (Intel Xeon), summing to 18 min.", "r²SCAN+rVV10+SOC single point with band energies, 2 runs (16 atoms, 12 k-points): 21 min (bands at 19 k-points) and 32 min (with a search for the band edges over many further k-points) on 16 vCPUs (Intel Xeon).", "Together these used 119 vCPU-hours."]}}